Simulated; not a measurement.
{"formula": "SbBO3", "space_group": "P2_1/c", "property": "refractive index and optical absorption", "method": {"name": "r²SCAN+rVV10 by independent particles, moved to HSE06's gap, without excitons, local fields, phonons or spin–orbit coupling", "program": "dft", "known_error": "In our tests on 54 crystals with direct gaps over 1.2 eV, it missed the refractive index measured below the gap by 3% on average, while Abbe numbers were about a quarter too high, and absorption near the edge was often only half the measured."}, "notes": ["If p, d or f levels of Sb form a band edge, spin–orbit coupling mixes them, which can brighten a weak or forbidden transition, though not one that parity forbids, and can shrink the spread between polarisations.", "Coordinates of k are in the reciprocal axes of the conventional cell.", "The remaining notes are on the crystal's structure and ground state.", "The gap in r²SCAN+rVV10 is typically 20 to 30% too narrow, by our tests."], "caution": "The crystal's structure or ground state is in some doubt; see the notes after the results.", "values": {"refractive_index_at_long_wavelengths": 1.93, "electronic_permittivity": 3.73, "refractive_index_at_589_nm": 1.98, "refractive_index_at_589_nm_by_polarisation": {"along b": 1.94, "at 30° from c": 1.96, "at 13° from a": 2.03}, "birefringence_at_long_wavelengths": 0.087, "birefringence_at_589_nm": 0.098, "abbe_number": 30, "onset_of_direct_absorption_at_1_per_μm_eV": 5.1, "onset_above_band_gap_eV": 0.75, "onset_of_direct_absorption_at_10_per_μm_eV": 5.44, "direct_absorption_at_589_nm_per_μm": 0, "efficiency_of_an_ideal_solar_cell_0.5_μm_thick_by_direct_absorption_percent": 0.0}, "structure": {"cell": {"a": 6.509, "b": 4.956, "c": 8.445, "beta": 107}, "sites": [["Sb", "4e", 0.2417, 0.2051, 0.1184], ["B", "4e", 0.2851, 0.7402, 0.3733], ["O", "4e", 0.1686, 0.6219, 0.4674], ["O", "4e", 0.2256, 0.5028, 0.8173], ["O", "4e", 0.4466, 0.6004, 0.3364]], "relaxed_in": "r²SCAN+rVV10", "starting_structure": "a guess, made by putting other elements into another crystal's structure, and relaxing or resizing it with learned potentials"}, "ground_state": {"method": "r²SCAN+rVV10", "program": "dft", "energy_above_hull_meV_per_atom": 34, "magnetic_order": "none"}, "notes_on_the_results": {"notes": ["Every transition is moved up by 0.80 eV, which makes the least direct gap 4.36 eV, as in HSE06. That is also its band gap.", "The transition across r²SCAN+rVV10's least direct gap, at the zone-boundary point k = (0.5, 0, 0), is forbidden or nearly so: its Kane energy 2|p|²/m is under 0.01 eV. The first transition at that point whose mean Kane energy is 1 eV or more lies 1.24 eV higher.", "Direct absorption that is under 1 per μm, but can still matter in a thick piece, begins at the least direct gap of 4.36 eV.", "Some polarisation reaches 1 per μm at 4.93 eV, and at 5.30 eV all of them do, a spread of 0.37 eV. The first polarisation lies along a and the last nearly perpendicular to the ab plane, 83° apart.", "Up to 11 eV, the mean ε₂, smoothed by 0.1 eV, has peaks of 4.5 at 6.3 eV and 4.6 at 8.2 eV.", "The onsets share the error of HSE06's gap. In our tests on crystals other than halides to which it gave 4 to 6 eV, HSE06 missed 14 measured band gaps by 0.4 eV on average, nearly always too narrow, and 28 edges of absorption by as much, either way.", "The remaining notes are on the crystal's structure and ground state.", "Learned potentials relaxed some other structures of this formula and put them higher, and DFT didn't calculate them, so one may still be lower."]}, "run_times": {"this_property": ["HSE06 single point with band energies (20 atoms, 24 k-points, bands at 4 k-points): 14 s on 16 vCPUs (AMD EPYC).", "r²SCAN+rVV10 single point with independent-particle optics (20 atoms, 72 k-points, 36-point k-mesh for the optics, 130 bands, k·p interpolation between the k-points): 19 s on 16 vCPUs (AMD EPYC).", "r²SCAN+rVV10 single point with independent-particle optics (20 atoms, 72 k-points, 1 k-point for the optics, 34 empty bands): 13 s on 16 vCPUs (AMD EPYC).", "Together these used 12 vCPU-minutes."]}}